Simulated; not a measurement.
{"formula": "Ag3PS4", "space_group": "Pmn2_1", "property": "surface energy and band edges", "of": {"face": "(0 1 0)", "termination": "2 S, with 2 Ag at 0.30 Å beneath it as cut"}, "method": {"name": "r²SCAN on a slab, with HSE06 for the band edges that are marked so", "program": "dft", "known_error": "In our tests on ten faces, ionisation energies were on average 0.4 eV off in HSE06 and 0.8 in r²SCAN, and up to 1.1 and 1.7 too low (MgO), and seven faces' affinities 0.3 and 0.4 eV off on average, and up to 0.9 and 1.2; the surface energy is untested."}, "notes": ["The cut breaks 8.0 Ag–S (2.59 Å) bonds per nm², for the two new faces together.", "The slab is bare and stoichiometric. A learned potential (PET-OMat) chose its cut and starting positions, from which r²SCAN relaxed it, with its middle held. A reconstruction may have been missed.", "The remaining notes are on the crystal's structure and ground state.", "r²SCAN puts Cu's and Ag's filled d levels too high, so such a compound's gap is typically 0.6 to 1.1 eV too narrow, and can close."], "values": {"surface_energy_J_per_m2": 0.18, "ionisation_energy_eV": 5.69, "electron_affinity_eV": 4.17, "ionisation_energy_hse06_eV": 6.15, "electron_affinity_hse06_eV": 3.91, "gap_at_face_eV": 1.52, "tensile_surface_stress_averaged_over_directions_N_per_m": 0.2, "outer_atoms_move_out_from_slab_middle_A": {"S": 0.1}}, "structure": {"cell": {"a": 7.638, "b": 6.907, "c": 6.51}, "sites": [["Ag", "2a", 0, 0.1479, 0], ["Ag", "4b", 0.2234, 0.2996, 0.4452], ["P", "2a", 0, 0.8054, 0.4688], ["S", "2a", 0, 0.0763, 0.6011], ["S", "2a", 0, 0.8084, 0.1543], ["S", "4b", 0.2202, 0.6568, 0.567]], "relaxed_in": "r²SCAN", "starting_structure": "a measured one from the Crystallography Open Database", "slab": {"atoms": 48, "thickness_A": 20.7, "surface_cell": {"a": 6.51, "b": 7.64, "gamma": 90.0}}}, "ground_state": {"method": "r²SCAN", "program": "dft", "energy_above_hull_meV_per_atom": 0, "magnetic_order": "none"}, "run_times": {"this_property": ["The learned potential PET-OMat, screening and relaxations of candidate slabs, 3 runs (at most 128 atoms): from 58 s (1 face) to 8.3 min (13 faces) on 16 vCPUs, summing to 10 min.", "r²SCAN relaxation in a fixed cell, 6 runs (cell with vacuum): from 57 s (32 atoms, 9 k-points, 3 steps) to 4.3 min (48 atoms, 9 k-points, 6 steps) on 16 vCPUs, summing to 15 min.", "r²SCAN single point, 8 runs: from 11 s (16 atoms, 48 k-points) to 53 s (32 atoms, 8 k-points, cell with vacuum) on 4 vCPUs (AMD EPYC), summing to 3.2 min.", "r²SCAN single point, 4 runs (cell with vacuum): from 41 s (48 atoms, 8 k-points) to 97 s (48 atoms, 12 k-points) on 16 vCPUs, summing to 4.2 min.", "r²SCAN single point with band energies, 3 runs (48 atoms, cell with vacuum): from 2.1 min (12 k-points, bands at 16 k-points) to 3.9 min (8 k-points, bands at 14 k-points) on 16 vCPUs, summing to 8.9 min.", "r²SCAN single point with band energies, 2 runs (16 atoms, bands at 1 k-point): 10 s (24 k-points) and 11 s (36 k-points) on 4 vCPUs (AMD EPYC).", "HSE06 single point, 4 runs: from 2.0 min (16 atoms, 36 k-points) to 7.9 min (32 atoms, 4 k-points, cell with vacuum) on 16 vCPUs, summing to 24 min.", "Together these used 17 vCPU-hours.", "These runs were for 3 cuts of its faces together."]}}